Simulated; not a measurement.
{"step": "SiCl* + H* → HCl* + Si*", "face": "Ni(111)", "about": "Part of a network of reactions for the thermal atomic layer deposition of Ni on itself. The slab was cut from the crystal at rev-vdW-DF2's lattice (a = 3.497 Å), and is 6.1 Å thick, with its lowest 50% of atoms held. It's a magnet in rev-vdW-DF2, with up to 0.7 μB on an atom, and the learned potentials that proposed its structures take no spin. In rev-vdW-DF2's tests of this slab with Cl, CO and an adatom, a finer k-mesh than the energies' moved an energy of adsorption by up to 0.01 eV (0.8%), a wider cell (where the site was the same) by 0.007 eV (0.4%), and more held layers by 0.01 eV (0.6%), where the percentages are of those energies' mean size. r²SCAN+rVV10 makes the clean slab a stronger magnet than rev-vdW-DF2 does (0.81 μB an atom against 0.65), and can stand apart on it: counted from CH₄ and H₂, it puts a C atom 0.48 eV higher, against at most 0.13 on the pure metals without spin.", "method": "Plane-wave PAW DFT in our DFT code. rev-vdW-DF2 made the structures and vibrations, from starts that learned potentials proposed, and r²SCAN+rVV10, optB88-vdW and RPBE are single points on those structures. optB88-vdW is close kin to rev-vdW-DF2, so their agreement shows little, and RPBE has no dispersion, so it binds large fragments too weakly. A star marks what is adsorbed. Each fragment is alone in its cell on a clean face, where a film that grows is crowded and rough. Energies are electronic, with no zero-point energy unless they say so. The slab is Ni64, with its lowest 32 atoms held, in a cell of 0.85 nm² by 22.5 Å, with a dipole correction. Its k-mesh is 2×2 shifted for structures and 3×3 shifted for energies, which are extrapolated from a Gaussian smearing of 0.2 eV. Each energy had a search for lower electronic states. rev-vdW-DF2's also tested for a magnet, and the other methods have spin only where it found one. Reactants and products are each at their lowest found, and apart, from runs that aren't among those timed here.", "search": "The learned potential PET-MAD began 36 scans and 80 guesses with the bonds half made, and refined the lowest.", "known_errors": ["Against 9 binding energies of H, O and small molecules on Ru, Rh and Ir, derived from measurements, the mean absolute error was 0.33 eV (29% of the mean size) in rev-vdW-DF2, 0.49 (43%) in r²SCAN+rVV10, 0.33 (29%) in optB88-vdW and 0.29 (25%) in RPBE. In rev-vdW-DF2, all of them were too strong. RPBE's error is mostly that of NH₃ and two alkanes, which it binds too weakly or not at all. In rev-vdW-DF2, 7 differences between them of over 0.2 eV (0.61 on average) were 25% off, and 100% had the right sign. So rev-vdW-DF2 missed our pass mark (0.2 eV and 25%, with differences under 50% off and 85% right in sign). Trends between faces are barely tested. No measured case had a halogen, a precursor or a large ligand, or was on Mo or a compound.", "A random 162 steps were searched again on PET-MAD alone, about three times as hard and from another seed. In rev-vdW-DF2 its top was over 0.1 eV lower (about 14% of a typical barrier) in 24, and that much higher in 11. Only 10 of the lower ones were converged saddles that lead to the products, and those were at most 0.5 eV lower.", "As a test of the program alone, VASP made r²SCAN+rVV10 single points on the same structures for 1099 steps of smaller fragments without spin. Its barriers differed from our DFT code's by a mean 0.004 eV (0.6% of their mean size), and by at most 0.03."], "outcome": "Its barrier is unknown, which doesn't show that the step is slow. The search with the potential found no path from these reactants to these products.", "reaction_energy_eV": {"rev-vdW-DF2": 1.71, "r²SCAN+rVV10": 1.82, "optB88-vdW": 1.66, "RPBE": 1.8, "range": "0.16 eV, 9% of their mean size (0.16 eV without RPBE)", "signs": "agree"}, "run_times": ["a search for a fragment's poses with the learned potential PET-MAD (66 atoms): 211 s on 16 vCPUs (Intel Xeon).", "a search for a step's saddles with the learned potential PET-MAD (67 atoms): 2,717 s on 16 vCPUs (Intel Xeon)."]}